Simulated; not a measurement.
{"formula": "VRuAs", "space_group": "F-43m", "property": "Seebeck coefficient against doping and temperature", "of": {"carriers": "electrons"}, "method": {"name": "Boltzmann equation at a constant relaxation time, on r²SCAN's bands with spin–orbit coupling", "program": "The DFT code and BoltzTraP2 26.3.1", "known_error": "In our tests on 18 doped crystals with gaps under 1 eV in r²SCAN, it missed 76 measured coefficients by 24 μV/K in the median, and nine in ten by under 100."}, "notes": ["BoltzTraP2 interpolated the bands from 167 k-points that symmetry leaves distinct, and misses further points near the edges by about 1 meV.", "The undoped values hang on the gap, and the coefficient above all on the assumption that electrons and holes have the same relaxation time. At 300 K they hold only for a perfect crystal, since a real one's defects can outnumber so few carriers.", "Each mass is that of one parabolic band with as many electrons and the same conductivity or Seebeck coefficient. Those are of the electrons alone, and count the undoped crystal's own among them.", "While one sign of carrier conducts, the coefficient depends on how the relaxation time changes with energy, and not on its length. The second set of values has scattering in proportion to the density of states, which in doped crystals missed measurements by more, nearly always falling short, and sometimes had the wrong sign.", "Doping only moves the Fermi level in the static crystal's bands, which is crude at 10²¹ per cm³. Phonon drag and polarons are left out, and whether the crystal can be so doped or so heated isn't calculated."], "caution": "Some of these results are doubtful; see the notes after them.", "structure": {"cell": {"a": 5.75}, "sites": [["V", "4a", 0, 0, 0], ["Ru", "4c", 0.25, 0.25, 0.25], ["As", "4b", 0.5, 0.5, 0.5]], "relaxed_in": "r²SCAN", "starting_structure": "a calculated one from the Open Quantum Materials Database"}, "values": {"net_doping_per_cm3": [1e+18, 1e+19, 1e+20, 1e+21], "seebeck_coefficient_microvolt_per_K": {"300 K": [-502, -307, -133, -77], "600 K": [-126, -366, -244, -143], "900 K": [-39, -104, -296, -193]}, "seebeck_coefficient_with_scattering_by_density_of_states_microvolt_per_K": {"300 K": [-447, -253, -87, 18], "600 K": [-317, -321, -153, -12], "900 K": [-180, -201, -197, -54]}, "conductivity_over_relaxation_time_1e18_per_ohm_m_s": {"300 K": [0.052, 0.52, 4.9, 39], "600 K": [0.24, 0.52, 4.5, 37], "900 K": [1.8, 1.9, 4.2, 34]}, "undoped_seebeck_coefficient_microvolt_per_K": {"300 K": -128, "600 K": -47, "900 K": -32}, "undoped_seebeck_coefficient_with_scattering_by_density_of_states_microvolt_per_K": {"300 K": -558, "600 K": -291, "900 K": -177}, "undoped_conductivity_over_relaxation_time_1e18_per_ohm_m_s": {"300 K": 0.0012, "600 K": 0.23, "900 K": 1.8}, "undoped_carriers_of_each_sign_per_cm3": {"300 K": 1.4e+16, "600 K": 2.9e+18, "900 K": 2.6e+19}, "fermi_level_above_the_conduction_band_bottom_eV": {"300 K": [-0.09, -0.02, 0.06, 0.24], "600 K": [-0.17, -0.11, 0.02, 0.21], "900 K": [-0.17, -0.15, -0.05, 0.16]}, "conductivity_mass_in_electron_masses": {"300 K": [0.54, 0.55, 0.57, 0.72], "600 K": [0.61, 0.61, 0.63, 0.76], "900 K": [0.72, 0.72, 0.73, 0.84]}, "seebeck_mass_in_electron_masses": {"300 K": [1.1, 1.1, 1.1, 2.7], "600 K": [1.4, 1.4, 1.5, 2.9], "900 K": [2.1, 2.1, 2.2, 3.0]}, "highest_power_factor_over_relaxation_time_1e10_W_per_m_K2_s": {"300 K": 23, "600 K": 77, "900 K": 130}, "doping_at_that_power_factor_per_cm3": {"300 K": 1e+21, "600 K": 1e+21, "900 K": 1e+21}, "seebeck_coefficient_at_that_power_factor_microvolt_per_K": {"300 K": -77, "600 K": -143, "900 K": -193}, "with_a_coefficient_of_at_least_100_microvolt_per_K": {"highest_power_factor_over_relaxation_time_1e10_W_per_m_K2_s": {"300 K": 8.7}, "doping_at_that_power_factor_per_cm3": {"300 K": 1e+20}, "seebeck_coefficient_at_that_power_factor_microvolt_per_K": {"300 K": -124}}, "gap_of_these_bands_eV": 0.43}, "ground_state": {"method": "r²SCAN", "program": "dft", "energy_above_hull_meV_per_atom": 0, "magnetic_order": "none"}, "notes_on_the_results": {"notes": ["The undoped crystal's own electrons and holes change the coefficient by 10 μV/K or more up to 10¹⁹ per cm³ at 600 K and up to 10²⁰ at 900 K, and the second set's often at heavier doping and lower temperature too. Those values hang on the gap, and on giving electrons and holes the same relaxation time. r²SCAN usually makes a gap too narrow. HSE06 gives these bands a gap of 1.08 eV.", "The bands have a gap of 0.43 eV, against a gap of 0.44 eV without spin–orbit coupling.", "Within 0.3 eV of their bottom, the conduction bands have minima at X (3 valleys), at a point near k = (0.61, 0.59, 0) (12 valleys, in one spin–orbit branch, 0.22 eV higher) and at a point near k = (0.61, 0.59, 0) (12 valleys, in one spin–orbit branch, 0.27 eV higher). Here k is in the reciprocal axes of the conventional cell. Valleys with a barrier of under 15 meV between them count as one. Where the coupling parts the spins, a valley that is named for a point may lie beside it.", "The highest power factor is sought among the dopings of 10¹⁷ to 10²¹ per cm³ that give the coefficient the carriers' own sign, and leave the Fermi level within 0.5 eV of the gap. At 300, 600 and 900 K it is still rising at one of those limits. At 300 K its coefficient is under 100 μV/K in size, so the carriers' own conduction of heat would leave a poor thermoelectric.", "The remaining notes are on the crystal's structure and ground state.", "Learned potentials relaxed some other structures of this formula and put them higher, and DFT didn't calculate them, so one may still be lower.", "In r²SCAN, a gap as narrow as this crystal's is often half the real one, or less."]}, "run_times": {"this_property": ["r²SCAN+SOC single point with band energies, 3 runs (3 atoms, 7×7×7 k-mesh): from 8 s (bands at 35 k-points) to 19 s (bands at 140 k-points) on 4 vCPUs (Intel Xeon), summing to 39 s.", "BoltzTraP2, band interpolation and Boltzmann transport (3 atoms, 12 bands, 167 irreducible k-points): 13 s on 4 vCPUs (AMD EPYC).", "BoltzTraP2, band interpolation and search for valleys (3 atoms, 12 bands, 167 irreducible k-points): 6 s on 4 vCPUs (AMD EPYC).", "Together these used 3.9 vCPU-minutes."]}}